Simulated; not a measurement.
{"material": "amorphous SiO₂/largely crystalline HfO₂ with an oxide layer of 75% V and 25% Ge", "family": "dipole layers between amorphous silica and largely crystalline hafnia", "design": {"dopant": "Ge", "codopant": "V", "share": 75}, "added_cations_1e14_per_cm2": {"Ge": 1.81, "V": 5.44}, "method": "Learned potentials made this structure. NEP89 quenched the two films, and PET-MAD relaxed them, and then, with every mass set to 25 u, melted the middle of the stack at 5000 K, held it at 3200 K for 4.5 ps, cooled it to 1400 K in 9 ps and then to 100 K, and relaxed it. r²SCAN at 500 eV (PAW, Γ point, dipole correction) then relaxed it for up to 12 steps, towards 0.12 eV/Å. Atoms tagged 0 stayed where the potentials put them, and those tagged 2 moved as one body. The undoped stacks' and crystalline oxides' values were calculated beforehand in the DFT code, with the same PAW files. A threshold shift is the vacuum step of a blank, which is the same stack with a layer of HfO₂, less this stack's.", "check_against_measurements": "This method missed its check: for six elements, differences between mean shifts were 0.32 V off, where 0.25 was allowed and predicting no change gives 0.44. That supports a large change's direction, and not its size. The other quantities are unchecked. No measured shift was compared for Ge. No measured shift was compared for V.", "limits": "There is no silicon channel, gate metal or fixed charge, and the layer was put at the interface by hand. The potentials have no explicit long-range electrostatics. PET-MAD's energies favour large dipoles more than r²SCAN's do, so it probably exaggerates differences between layers. The slab's free faces can set its gap. The melt's height is fixed by an assumed volume for each oxide, which the added thickness mostly repeats.", "note": "This is one small glass. Its step scatters from glass to glass by 0.6 to 1.2 V, depending on the layer, so only the mean of many is a prediction. A state's shares are as the DFT code divides it among the atoms, and another division would give other shares.", "zero_of_the_shifts": "The blank only adds HfO₂ to HfO₂, which should shift nothing, yet its vacuum step lies 0.26 ± 0.05 V from that of the stack with no layer, for an unknown cause. So the zero of these shifts is unsure by about that much, and those from the blank were mostly more negative than the measured ones.", "threshold_shift_of_all_cells_V": {"mean": -0.283, "standard_error": 0.065, "cells": 126, "mean_from_the_stack_with_no_layer": -0.012}, "r2SCAN": {"vacuum_step_hafnia_less_silica_eV": -1.778, "slab_gap_eV": 1.773, "highest_filled_state_shares": {"O": 0.94, "Si": 0.0, "Hf": 0.06, "V": 0.0, "Ge": 0.0}, "lowest_empty_state_shares": {"O": 0.24, "Si": 0.0, "Hf": 0.03, "V": 0.73, "Ge": 0.0}, "threshold_shift_V": 1.03, "largest_force_left_eV_per_angstrom": 0.106, "dopants": {"Ge": {"effective_coordination_number": 3.97, "oxygen_bond_angstrom": 1.756, "share_of_its_oxygens_on_Si": 0.5, "share_of_its_oxygens_on_Hf": 0.12}, "V": {"effective_coordination_number": 3.93, "oxygen_bond_angstrom": 1.721, "share_of_its_oxygens_on_Si": 0.05, "share_of_its_oxygens_on_Hf": 0.59}}, "Si_O_Si_bridges": 45, "oxygens_on_one_Si": 6, "O_O_bonds": 0}, "structure_from_the_learned_potentials": {"cell_angstrom": [10.5, 10.5, 30.0], "elements": "O Si Si O Si Si O O O O O O O O Si Si O Si O O Si O Si O O O O O O O O O Si Si Si Si O Si O O O O O O O O O Si Si Si O O Si O Si Si Si O O Si O Si O O O O O O O O Si O O O O Hf O Hf Hf O O Hf O O Hf O O O O O O O O O Hf O O O O Hf Hf O Hf Hf Hf O O Hf O Hf O O Hf Hf Hf O Hf O Hf Hf O Hf O O O O O O O O O O O O Hf O O Hf O O Hf Hf O O O O V O O O V O O O V O Ge V O O O O O O O O Ge V V O O", "tags": "001111010100100111101010100001111000001110011111100001000101111000001001212112212111211222221112121212211222212222211212111111122121111222211212111111111111111111111111111", "positions_angstrom": [[3.792, 8.636, 7.874], [7.759, 6.128, 6.141], [9.745, 1.449, 9.804], [5.66, 9.465, 12.479], [0.038, 8.817, 9.193], [2.136, 9.394, 11.328], [2.529, 9.743, 5.945], [4.404, 5.139, 10.136], [0.84, 8.974, 7.748], [9.638, 7.43, 9.176], [9.82, 1.981, 8.276], [0.315, 0.647, 6.256], [1.25, 8.602, 10.238], [5.934, 2.507, 5.85], [5.158, 8.145, 8.615], [3.801, 2.752, 13.224], [6.432, 2.139, 16.809], [3.113, 1.264, 9.322], [2.352, 2.47, 12.542], [5.305, 6.587, 8.233], [10.385, 8.622, 13.159], [7.894, 6.068, 7.752], [5.219, 5.121, 11.587], [7.062, 10.428, 5.805], [6.381, 3.152, 9.634], [6.581, 5.103, 5.693], [7.075, 1.338, 8.003], [5.059, 8.904, 5.567], [7.426, 7.683, 5.732], [5.225, 8.428, 10.163], [3.301, 8.437, 11.916], [6.14, 0.739, 10.602], [7.65, 3.717, 10.451], [0.003, 4.905, 6.28], [1.467, 10.311, 7.03], [2.9, 5.617, 6.074], [6.392, 8.9, 7.872], [5.436, 4.038, 6.158], [4.396, 4.167, 12.629], [5.272, 6.685, 12.117], [8.537, 2.316, 10.546], [0.161, 3.307, 6.126], [8.515, 2.015, 5.954], [6.778, 4.551, 11.583], [1.11, 9.576, 12.611], [0.471, 1.932, 10.755], [2.717, 2.744, 9.964], [5.973, 0.563, 12.216], [6.078, 1.621, 9.241], [7.073, 1.446, 6.384], [10.377, 5.223, 7.879], [4.625, 1.343, 8.582], [3.629, 8.592, 6.238], [8.682, 4.863, 9.897], [6.535, 8.962, 6.234], [9.963, 1.967, 6.656], [4.356, 5.309, 8.498], [1.056, 4.514, 11.602], [9.2, 5.596, 5.559], [1.623, 2.985, 11.204], [2.872, 0.166, 10.554], [4.893, 8.228, 11.73], [9.783, 10.272, 9.644], [1.372, 5.433, 5.606], [4.016, 4.548, 5.487], [2.956, 5.472, 7.699], [5.168, 4.098, 7.773], [2.117, 0.875, 8.103], [10.445, 7.181, 12.353], [3.246, 7.139, 5.666], [9.157, 5.873, 8.732], [7.366, 1.04, 12.929], [4.353, 7.431, 24.513], [0.892, 3.85, 20.887], [0.855, 10.245, 24.468], [5.958, 10.104, 20.342], [6.942, 4.568, 15.478], [0.855, 3.625, 22.978], [4.355, 8.877, 22.991], [5.752, 9.247, 18.394], [6.107, 5.04, 22.497], [2.56, 5.028, 20.303], [7.794, 6.294, 20.744], [0.749, 1.916, 17.25], [4.354, 3.624, 22.98], [4.438, 0.952, 20.381], [1.713, 6.124, 14.144], [6.107, 10.29, 22.507], [0.854, 4.991, 24.453], [7.852, 10.245, 24.468], [7.857, 4.992, 24.453], [2.605, 5.039, 22.497], [6.771, 4.236, 18.401], [1.405, 10.135, 16.197], [4.299, 7.672, 18.092], [7.852, 2.187, 24.509], [9.632, 0.515, 15.174], [7.852, 7.432, 24.512], [3.637, 6.598, 16.388], [6.104, 6.287, 24.083], [6.993, 10.412, 17.223], [4.353, 2.185, 24.511], [0.855, 8.879, 22.994], [0.628, 2.678, 19.285], [7.943, 2.633, 19.075], [2.605, 2.51, 22.696], [9.605, 7.764, 22.702], [7.854, 8.878, 22.992], [9.603, 10.291, 22.512], [6.227, 5.214, 20.332], [6.104, 7.764, 22.7], [2.604, 10.291, 22.509], [9.604, 6.286, 24.083], [9.603, 1.044, 24.092], [2.604, 6.287, 24.083], [7.737, 7.548, 14.802], [9.561, 5.558, 20.314], [0.854, 2.187, 24.508], [9.733, 10.232, 20.342], [6.104, 1.04, 24.09], [9.563, 3.994, 18.922], [2.779, 3.054, 16.67], [9.696, 7.048, 18.982], [2.325, 3.669, 18.735], [8.402, 8.944, 16.962], [9.295, 3.431, 15.964], [6.934, 10.343, 15.256], [9.604, 2.512, 22.698], [4.358, 10.243, 24.465], [7.925, 9.436, 20.769], [4.356, 4.991, 24.454], [2.826, 6.686, 19.101], [0.939, 6.344, 20.602], [2.73, 9.265, 18.624], [0.982, 7.747, 19.079], [9.605, 5.039, 22.496], [6.103, 2.512, 22.697], [7.853, 3.626, 22.979], [2.605, 7.765, 22.701], [4.379, 4.324, 20.809], [2.856, 10.385, 20.463], [2.604, 1.042, 24.091], [9.388, 1.643, 20.058], [0.854, 7.431, 24.512], [4.489, 4.054, 16.972], [9.242, 6.033, 16.314], [8.751, 4.727, 15.259], [4.344, 8.903, 20.859], [10.315, 8.265, 14.776], [10.419, 9.906, 18.369], [8.942, 7.739, 15.804], [8.737, 1.135, 17.502], [5.485, 6.492, 19.002], [1.632, 4.699, 16.369], [10.252, 0.516, 16.868], [4.033, 9.179, 16.358], [0.524, 5.614, 12.921], [6.136, 3.766, 16.829], [6.836, 0.963, 19.123], [1.184, 7.321, 16.966], [3.44, 1.219, 17.3], [0.875, 9.036, 20.782], [1.292, 1.051, 20.183], [3.453, 2.812, 14.808], [7.584, 3.614, 20.781], [8.986, 9.45, 12.96], [8.226, 0.063, 14.105], [2.866, 10.136, 17.025], [2.029, 6.284, 15.926], [4.796, 1.527, 12.802], [9.604, 4.886, 13.702]]}, "structure_after_r2SCAN": {"cell_angstrom": [10.5, 10.5, 30.0], "elements": "O Si Si O Si Si O O O O O O O O Si Si O Si O O Si O Si O O O O O O O O O Si Si Si Si O Si O O O O O O O O O Si Si Si O O Si O Si Si Si O O Si O Si O O O O O O O O Si O O O O Hf O Hf Hf O O Hf O O Hf O O O O O O O O O Hf O O O O Hf Hf O Hf Hf Hf O O Hf O Hf O O Hf Hf Hf O Hf O Hf Hf O Hf O O O O O O O O O O O O Hf O O Hf O O Hf Hf O O O O V O O O V O O O V O Ge V O O O O O O O O Ge V V O O", "tags": "001111010100100111101010100001111000001110011111100001000101111000001001212112212111211222221112121212211222212222211212111111122121111222211212111111111111111111111111111", "positions_angstrom": [[3.792, 8.636, 7.874], [7.759, 6.128, 6.141], [9.769, 1.4, 9.784], [5.765, 9.348, 12.44], [0.044, 8.792, 9.179], [2.211, 9.302, 11.27], [2.529, 9.743, 5.945], [4.435, 5.116, 10.127], [0.84, 8.974, 7.748], [9.634, 7.417, 9.187], [9.82, 1.981, 8.276], [0.315, 0.647, 6.256], [1.294, 8.559, 10.178], [5.934, 2.507, 5.85], [5.158, 8.145, 8.615], [3.986, 2.575, 12.982], [6.871, 1.565, 16.468], [3.15, 1.184, 9.29], [2.473, 2.333, 12.432], [5.305, 6.587, 8.233], [10.553, 8.313, 12.97], [7.894, 6.068, 7.752], [5.28, 5.066, 11.55], [7.062, 10.428, 5.805], [6.373, 3.058, 9.722], [6.581, 5.103, 5.693], [7.075, 1.338, 8.003], [5.059, 8.904, 5.567], [7.426, 7.683, 5.732], [5.252, 8.375, 10.16], [3.365, 8.351, 11.886], [6.339, 0.504, 10.435], [7.687, 3.671, 10.446], [0.003, 4.905, 6.28], [1.467, 10.311, 7.03], [2.9, 5.617, 6.074], [6.392, 8.9, 7.872], [5.436, 4.038, 6.158], [4.468, 4.069, 12.544], [5.322, 6.607, 12.122], [8.607, 2.301, 10.556], [0.161, 3.307, 6.126], [8.515, 2.015, 5.954], [6.845, 4.532, 11.571], [1.192, 9.419, 12.56], [0.546, 1.785, 10.713], [2.798, 2.664, 9.883], [6.173, 0.384, 12.045], [6.091, 1.551, 9.23], [7.073, 1.446, 6.384], [10.377, 5.223, 7.879], [4.625, 1.343, 8.582], [3.629, 8.592, 6.238], [8.685, 4.822, 9.859], [6.535, 8.962, 6.234], [9.963, 1.967, 6.656], [4.356, 5.309, 8.498], [1.231, 4.372, 11.319], [9.2, 5.596, 5.559], [1.721, 2.83, 11.094], [2.947, 0.079, 10.515], [4.954, 8.134, 11.718], [9.779, 10.231, 9.622], [1.372, 5.433, 5.606], [4.016, 4.548, 5.487], [2.956, 5.472, 7.699], [5.168, 4.098, 7.773], [2.117, 0.875, 8.103], [10.719, 6.927, 12.116], [3.246, 7.139, 5.666], [9.157, 5.873, 8.732], [7.588, 0.786, 12.768], [4.867, 6.759, 24.063], [1.393, 3.197, 20.471], [1.37, 9.573, 24.018], [6.435, 9.454, 19.926], [7.242, 4.041, 15.113], [1.369, 2.954, 22.528], [4.87, 8.205, 22.541], [6.119, 8.674, 17.982], [6.622, 4.368, 22.047], [3.073, 4.379, 19.879], [8.303, 5.671, 20.312], [1.194, 1.365, 16.854], [4.869, 2.953, 22.53], [4.907, 0.296, 19.958], [2.054, 5.743, 13.813], [6.621, 9.618, 22.057], [1.368, 4.319, 24.003], [8.367, 9.573, 24.018], [8.371, 4.32, 24.003], [3.12, 4.367, 22.047], [7.28, 3.664, 17.988], [1.822, 9.62, 15.711], [4.779, 7.026, 17.627], [8.367, 1.515, 24.059], [9.968, 0.018, 14.772], [8.367, 6.76, 24.062], [4.167, 5.957, 15.935], [6.618, 5.615, 23.633], [7.363, 9.857, 16.881], [4.867, 1.513, 24.061], [1.369, 8.207, 22.544], [1.072, 2.013, 18.923], [8.42, 2.021, 18.617], [3.12, 1.838, 22.246], [10.119, 7.092, 22.252], [8.369, 8.206, 22.542], [10.118, 9.619, 22.062], [6.733, 4.605, 19.888], [6.618, 7.092, 22.25], [3.118, 9.62, 22.059], [10.118, 5.614, 23.633], [10.117, 0.372, 23.642], [3.119, 5.615, 23.633], [7.985, 6.912, 14.571], [10.052, 4.914, 19.88], [1.369, 1.515, 24.058], [10.21, 9.582, 19.892], [6.618, 0.368, 23.64], [10.058, 3.352, 18.497], [3.145, 2.446, 16.387], [10.207, 6.422, 18.562], [2.775, 3.023, 18.367], [8.67, 8.324, 16.733], [9.608, 2.878, 15.54], [7.238, 9.77, 14.939], [10.118, 1.84, 22.248], [4.873, 9.571, 24.015], [8.42, 8.778, 20.326], [4.87, 4.319, 24.004], [3.345, 6.017, 18.659], [1.448, 5.675, 20.167], [3.178, 8.625, 18.162], [1.504, 7.072, 18.67], [10.12, 4.367, 22.046], [6.617, 1.84, 22.247], [8.368, 2.954, 22.529], [3.12, 7.093, 22.251], [4.899, 3.688, 20.348], [3.338, 9.721, 20.013], [3.119, 0.37, 23.641], [9.838, 0.993, 19.624], [1.369, 6.759, 24.062], [4.895, 3.424, 16.749], [9.587, 5.458, 16.056], [9.048, 4.23, 14.941], [4.821, 8.243, 20.418], [10.5, 7.828, 14.549], [10.862, 9.341, 17.874], [9.196, 7.156, 15.559], [9.179, 0.564, 17.083], [6.01, 5.899, 18.536], [2.08, 4.149, 16.0], [10.7, -0.042, 16.43], [4.432, 8.555, 15.854], [0.758, 5.37, 12.676], [6.521, 3.19, 16.478], [7.308, 0.352, 18.767], [1.706, 6.787, 16.548], [3.878, 0.571, 16.886], [1.362, 8.375, 20.321], [1.742, 0.37, 19.785], [3.82, 2.388, 14.563], [8.092, 2.994, 20.341], [9.096, 8.986, 12.68], [8.467, -0.326, 13.799], [3.288, 9.506, 16.554], [2.521, 5.711, 15.539], [5.028, 1.457, 12.447], [9.879, 4.543, 13.405]]}, "run_times": ["melt and quench of 2 cells with the learned potential PET-MAD, 64 runs (171 atoms): 2,425 to 5,981 s each on 4 vCPUs (AMD EPYC, Intel Xeon).", "r²SCAN relaxation, 128 runs (171 atoms): 120 to 1,253 s each on 16 vCPUs (AMD EPYC, Intel Xeon).", "HSE06 single point, 4 runs (171 atoms): 640 to 1,909 s each on 16 vCPUs (AMD EPYC, Intel Xeon)."]}